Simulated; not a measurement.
{"formula": "Fe5Rh", "space_group": "C2/m", "property": "plasma frequency and Fermi velocity", "method": {"name": "r²SCAN", "program": "The DFT code and BoltzTraP2 26.3.1", "known_error": "In our tests on 28 metals, its plasma frequencies missed the measured ones by 13% in the median and were mostly too high, most of all in the magnets Fe and FeSn, at 1.7 and 2.6 times the measured."}, "notes": ["BoltzTraP2 interpolated the bands from 774 irreducible k-points. The sums over the Fermi surface are at 300 K, without spin–orbit coupling. The plasma frequency is Drude's, unscreened. All electrons are taken to have one mean free path λ, which isn't calculated. Correlations that make electrons heavier are left out.", "These are the figures of the magnetic order that is given, and can change much with that order.", "The remaining notes are on the crystal's structure and ground state.", "r²SCAN puts the magnetic metals Cr, Fe and Co too low in energy beside many of their compounds, so one that has been made can seem unstable, most of all where that element is among its competing phases.", "r²SCAN can give a metal moments that are too large, or that the real one lacks, and can choose the wrong order."], "caution": "The crystal's structure or ground state is in some doubt; see the notes after the results.", "values": {"plasma_frequency_eV": 5.5, "rms_fermi_velocity_1e5_m_per_s": 5.71, "resistivity_times_mean_free_path_1e-16_ohm_m2": 11.5, "lowest_plasma_frequency_eV": 5.2, "highest_plasma_frequency_eV": 5.64, "resistivity_times_mean_free_path_along_best_axis_1e-16_ohm_m2": 9.63, "resistivity_times_mean_free_path_along_worst_axis_1e-16_ohm_m2": 13.6, "spin_polarisation_of_current_percent": 54}, "structure": {"cell": {"a": 9.219, "b": 2.901, "c": 5.811, "beta": 108.53}, "sites": [["Fe", "2a", 0, 0, 0], ["Fe", "4i", 0.3316, 0, 0.6717], ["Fe", "4i", 0.332, 0, 0.1607], ["Rh", "2c", 0, 0, 0.5]], "relaxed_in": "r²SCAN", "starting_structure": "a calculated one from the Alexandria database"}, "ground_state": {"method": "r²SCAN", "program": "dft", "energy_above_hull_meV_per_atom": 1, "magnetic_order": "ferromagnetic"}, "notes_on_the_results": {"notes": ["The plasma frequency is 5.20 eV at 18° from [10−1] and 5.64 across that direction, with a root mean square of 5.50.", "The resistivity times λ is 9.63 × 10⁻¹⁶ Ω m² along b, 11.9 at 23° from [101] and 13.6 at 3° from [10−1], with a harmonic mean of 11.5.", "The mean plasma frequency is 4.82 eV for the majority spin and 2.65 eV for the minority spin, which add in squares. In these sums the two spins have 0.12 and 0.32 states per eV and atom, with root-mean-square velocities of 9.56 and 3.23 × 10⁵ m/s. With one relaxation time, the current's spin polarisation is 54%, in favour of the majority spin.", "The remaining notes are on the crystal's structure and ground state.", "The ground state leaves out spin–orbit coupling, which is strong on Rh, and can change or remove the moments, and with them the order and any gap."]}, "run_times": {"this_property": ["r²SCAN single point with band energies, 4 runs (6 atoms, 1,152 k-points, spin-polarised): from 19 s (bands at 387 k-points) to 24 s (bands at 320 k-points) on 16 vCPUs (AMD EPYC), summing to 85 s.", "BoltzTraP2, band interpolation and Boltzmann transport, 2 runs (6 atoms): 21 s (14 bands, 774 irreducible k-points) and 24 s (13 bands, 262 irreducible k-points) on 4 vCPUs (AMD EPYC).", "Together these used 26 vCPU-minutes."]}}